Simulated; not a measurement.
{"formula": "Ca7CrN6", "space_group": "Pbcn", "property": "refractive index and optical absorption", "method": {"name": "r²SCAN by independent particles, moved to HSE06's gap, without excitons, local fields, phonons or spin–orbit coupling", "program": "dft", "known_error": "We have no test on magnets, and in our tests on 54 other crystals with direct gaps over 1.2 eV, it missed the refractive index measured below the gap by 3% on average."}, "notes": ["HSE06 can open a false gap in a magnetic chalcogenide, pnictide or intermetallic compound of V, Cr, Fe, Co or Ni that is really a metal, or make a real gap far too wide: in one of our tests three times the measured one.", "The onsets share the error of HSE06's gap. In our tests on 44 magnetic insulators of 3d metals, HSE06 missed the measured gap, mostly an edge of absorption, by 0.7 eV on average, and was usually too wide.", "The remaining notes are on the crystal's structure and ground state.", "r²SCAN can choose the wrong magnetic order, or give one to a crystal that really has none."], "caution": "Some of these results are doubtful; see the notes after them.", "structure": {"cell": {"a": 10.84, "b": 6.178, "c": 13.008}, "sites": [["Ca", "4c", 0, 0.0581, 0.25], ["Ca", "8d", 0.0377, 0.2316, 0.523], ["Ca", "8d", 0.2051, 0.3917, 0.1179], ["Ca", "8d", 0.2303, 0.3524, 0.8734], ["Cr", "4c", 0, 0.5661, 0.25], ["N", "8d", 0.0488, 0.3933, 0.3574], ["N", "8d", 0.1296, 0.2571, 0.7075], ["N", "8d", 0.1661, 0.0919, 0.9952]], "relaxed_in": "r²SCAN", "starting_structure": "a calculated one from the Materials Project"}, "values": {"refractive_index_at_long_wavelengths": 2.47, "electronic_permittivity": 6.1, "refractive_index_at_589_nm": 3.02, "refractive_index_at_589_nm_by_polarisation": {"along a": 2.72, "along b": 3.58, "along c": 2.72}, "birefringence_at_long_wavelengths": 0.075, "birefringence_at_589_nm": 0.866, "abbe_number": null, "onset_of_direct_absorption_at_1_per_μm_eV": 1.92, "onset_above_band_gap_eV": 0.15, "onset_of_direct_absorption_at_10_per_μm_eV": 1.99, "direct_absorption_at_589_nm_per_μm": 13, "efficiency_of_an_ideal_solar_cell_0.5_μm_thick_by_direct_absorption_percent": 23.0}, "ground_state": {"method": "r²SCAN", "program": "dft", "energy_above_hull_meV_per_atom": 36, "magnetic_order": "antiferromagnetic"}, "notes_on_the_results": {"notes": ["Every transition is moved up by 1.06 eV, which makes the least direct gap 1.78 eV, as in HSE06. That is also its band gap, to within 0.02 eV.", "The transition across r²SCAN's least direct gap is forbidden or nearly so: its Kane energy 2|p|²/m is under 0.01 eV. The first transition at that point whose mean Kane energy is 1 eV or more lies 2.38 eV higher.", "The polarisations' onsets lie close together: their spread, from where one reaches 1 per μm to where all do, is 0.05 eV.", "Up to 9 eV, the mean ε₂, smoothed by 0.1 eV, has peaks of 4.6 at 2.2 eV and 6.8 at 6.7 eV.", "Light of 589 nm lies above the direct gap, so the index there is the real part of a complex one, which we haven't tested and which can change fast with the wavelength. The mean index doesn't rise from 656 nm to 486, where it is 3.01 and 2.27, so it has no Abbe number.", "Sunlight (AM1.5G) offers 20.5 mA/cm² above the band gap of 1.77 eV, of which a film 500 nm thick on a mirror, with no reflection at its front, absorbs 17.1. With only the radiative loss of a perfect absorber with that gap, a film's efficiency would be 23.0%. That is as uncertain as the absorption near the edge.", "The shift exceeds the gap that it corrects, so the strength of the absorption near the edge is uncertain. Where that absorption is strong, the index is uncertain too, even at long wavelengths. In a magnet one shift for all transitions is crude, and those within an ion's own shell, which colour many such crystals, are missing.", "The remaining notes are on the crystal's structure and ground state.", "Without a U, the gap in r²SCAN of a compound with moments on an open d shell can be several times too narrow."]}, "run_times": {"this_property": ["HSE06 single point with band energies (112 atoms, 2 k-points, bands at 2 k-points, spin-polarised): 6.2 min on 32 vCPUs (AMD EPYC).", "r²SCAN single point with independent-particle optics (112 atoms, 36 k-points, 18-point k-mesh for the optics, 1,133 bands, k·p interpolation between the k-points, spin-polarised): 11 min on 32 vCPUs (AMD EPYC).", "r²SCAN single point with independent-particle optics (112 atoms, 36 k-points, 1 k-point for the optics, 464 empty bands, spin-polarised): 62 min on 16 vCPUs (Intel Xeon).", "Together these used 26 vCPU-hours."]}}